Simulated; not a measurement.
{"series": "the reactions of one N vacancy (at N64, a vacancy of N) in a stack of Al₂O₃ on GaN(0001), by the reagent", "what_changes": "the reagent", "about": "These values are gathered from the members' own records, and the series may have further members that aren't given here. A pair of members is compared in the methods that have both. The methods disagree on it if two put it in opposite orders, each by more than any stated margin, and it's otherwise too close to tell if one is within that margin. Signs are counted likewise. A percentage is null where the mean size is within the margin. Agreement between methods doesn't show that they're right.", "quantities": [{"quantity": "the barrier from the start, in eV", "methods_and_checks": ["Plane-wave PAW DFT, with waves that fade out about a cutoff of 510 eV and end at 561, the one k-point (¼, ¼, ¼) and 0.01 eV of Gaussian smearing. A learned potential proposed each route, and r²SCAN and HSE06 each relaxed its ends and its elastic band, unless a member's note says otherwise. The other hybrids are single points on HSE06's path, and the other functionals on r²SCAN's. Each member has its own lowest route, so the partner atoms can differ, as well as what the series changes. A route has a start and an end. Each is this route's own local minimum, with the reactants or the products side by side, and their lowest form can lie well under it. Against 10 measured activation energies of H₂'s reaction with dangling bonds and of the H's loss, with zero-point terms, HSE06 was 0.35 eV off on average (16% of their size). That missed our marks, but beat predicting no change between like cases. The others' mean misses were: HISS 0.36 eV (17%), r²SCAN 0.39 eV (18%). At the Si and Ge of a channel, its barriers counted from H₂ in the gas were on average 0.33 eV too low (21%), and its energies to free an H atom 0.48 eV too high (18%). Some of the measured barriers count from H₂ dissolved in the oxide, which could move that first error by 0.1 eV (6%) either way. Those are all in Si, SiGe, SiC or SiO₂, and no other material's, passivant's or step's energy was checked. On Al₂O₃ on GaN(0001): The disorder of so small a cell leaves a built-in field of about 0.9 V/nm in the film, in HSE06, which shifts its levels with depth. The Al₂O₃ has partly ordered, following the crystal, with its O in five planes, so it is no true glass, though its band edges are taken as the glass's."], "members": [{"member": "H that leaves", "note": "The step is H in the N vacancy → the vacancy + H on a nearby anion, in a cell of charge +2. In r²SCAN another route's end, with the products placed otherwise, lies 0.39 eV under this one's, so the barrier from there is that much higher.", "HSE06": 2.29, "HISS": 2.57, "r²SCAN": 2.23}, {"member": "H₂", "note": "The step is the N vacancy + H₂ → 2 H on its cations, in a cell of charge +1.", "HSE06": 0.15, "HISS": 0.17, "r²SCAN": 0.09}], "agreement": {"margin": 0.05, "all methods": {"on_each_member's_sign": {"agree": 2, "disagree": 0}, "on_each_pair's_order": {"agree": 1, "disagree": 0}}, "HISS against HSE06": {"on_each_member's_sign": {"agree": 2, "disagree": 0}, "on_each_pair's_order": {"agree": 1, "disagree": 0}, "mean_difference": 0.15, "mean_absolute_difference_as_percent_of_the_mean_size": 12.3, "mean_absolute_difference_in_changes_between_members_as_percent_of_their_mean_size": 12.1}, "r²SCAN against HSE06": {"on_each_member's_sign": {"agree": 2, "disagree": 0}, "on_each_pair's_order": {"agree": 1, "disagree": 0}, "mean_difference": -0.06, "mean_absolute_difference_as_percent_of_the_mean_size": 4.9, "mean_absolute_difference_in_changes_between_members_as_percent_of_their_mean_size": 0.0}}}, {"quantity": "the reverse barrier, in eV", "methods_and_checks": ["Plane-wave PAW DFT, with waves that fade out about a cutoff of 510 eV and end at 561, the one k-point (¼, ¼, ¼) and 0.01 eV of Gaussian smearing. A learned potential proposed each route, and r²SCAN and HSE06 each relaxed its ends and its elastic band, unless a member's note says otherwise. The other hybrids are single points on HSE06's path, and the other functionals on r²SCAN's. Each member has its own lowest route, so the partner atoms can differ, as well as what the series changes. A route has a start and an end. Each is this route's own local minimum, with the reactants or the products side by side, and their lowest form can lie well under it. Against 10 measured activation energies of H₂'s reaction with dangling bonds and of the H's loss, with zero-point terms, HSE06 was 0.35 eV off on average (16% of their size). That missed our marks, but beat predicting no change between like cases. The others' mean misses were: HISS 0.36 eV (17%), r²SCAN 0.39 eV (18%). At the Si and Ge of a channel, its barriers counted from H₂ in the gas were on average 0.33 eV too low (21%), and its energies to free an H atom 0.48 eV too high (18%). Some of the measured barriers count from H₂ dissolved in the oxide, which could move that first error by 0.1 eV (6%) either way. Those are all in Si, SiGe, SiC or SiO₂, and no other material's, passivant's or step's energy was checked. On Al₂O₃ on GaN(0001): The disorder of so small a cell leaves a built-in field of about 0.9 V/nm in the film, in HSE06, which shifts its levels with depth. The Al₂O₃ has partly ordered, following the crystal, with its O in five planes, so it is no true glass, though its band edges are taken as the glass's."], "members": [{"member": "H that leaves", "note": "The step is H in the N vacancy → the vacancy + H on a nearby anion, in a cell of charge +2. In r²SCAN another route's end, with the products placed otherwise, lies 0.39 eV under this one's, so the barrier from there is that much higher.", "HSE06": 0.99, "HISS": 1.08, "r²SCAN": 0.88}, {"member": "H₂", "note": "The step is the N vacancy + H₂ → 2 H on its cations, in a cell of charge +1.", "HSE06": 2.04, "HISS": 2.3, "r²SCAN": 2.04}], "agreement": {"margin": 0.05, "all methods": {"on_each_member's_sign": {"agree": 2, "disagree": 0}, "on_each_pair's_order": {"agree": 1, "disagree": 0}}, "HISS against HSE06": {"on_each_member's_sign": {"agree": 2, "disagree": 0}, "on_each_pair's_order": {"agree": 1, "disagree": 0}, "mean_difference": 0.175, "mean_absolute_difference_as_percent_of_the_mean_size": 11.6, "mean_absolute_difference_in_changes_between_members_as_percent_of_their_mean_size": 16.2}, "r²SCAN against HSE06": {"on_each_member's_sign": {"agree": 2, "disagree": 0}, "on_each_pair's_order": {"agree": 1, "disagree": 0}, "mean_difference": -0.055, "mean_absolute_difference_as_percent_of_the_mean_size": 3.6, "mean_absolute_difference_in_changes_between_members_as_percent_of_their_mean_size": 10.5}}}, {"quantity": "the reaction energy, in eV", "methods_and_checks": ["Plane-wave PAW DFT, with waves that fade out about a cutoff of 510 eV and end at 561, the one k-point (¼, ¼, ¼) and 0.01 eV of Gaussian smearing. A learned potential proposed each route, and r²SCAN and HSE06 each relaxed its ends and its elastic band, unless a member's note says otherwise. The other hybrids are single points on HSE06's path, and the other functionals on r²SCAN's. Each member has its own lowest route, so the partner atoms can differ, as well as what the series changes. A route has a start and an end. Each is this route's own local minimum, with the reactants or the products side by side, and their lowest form can lie well under it. Against 10 measured activation energies of H₂'s reaction with dangling bonds and of the H's loss, with zero-point terms, HSE06 was 0.35 eV off on average (16% of their size). That missed our marks, but beat predicting no change between like cases. The others' mean misses were: HISS 0.36 eV (17%), r²SCAN 0.39 eV (18%). At the Si and Ge of a channel, its barriers counted from H₂ in the gas were on average 0.33 eV too low (21%), and its energies to free an H atom 0.48 eV too high (18%). Some of the measured barriers count from H₂ dissolved in the oxide, which could move that first error by 0.1 eV (6%) either way. Those are all in Si, SiGe, SiC or SiO₂, and no other material's, passivant's or step's energy was checked. On Al₂O₃ on GaN(0001): The disorder of so small a cell leaves a built-in field of about 0.9 V/nm in the film, in HSE06, which shifts its levels with depth. The Al₂O₃ has partly ordered, following the crystal, with its O in five planes, so it is no true glass, though its band edges are taken as the glass's."], "members": [{"member": "H that leaves", "note": "The step is H in the N vacancy → the vacancy + H on a nearby anion, in a cell of charge +2. In r²SCAN another route's end, with the products placed otherwise, lies 0.39 eV under this one's, so the barrier from there is that much higher.", "HSE06": 1.3, "HISS": 1.49, "r²SCAN": 1.35}, {"member": "H₂", "note": "The step is the N vacancy + H₂ → 2 H on its cations, in a cell of charge +1.", "HSE06": -1.89, "HISS": -2.13, "r²SCAN": -1.94}], "agreement": {"margin": 0.05, "all methods": {"on_each_member's_sign": {"agree": 2, "disagree": 0}, "on_each_pair's_order": {"agree": 1, "disagree": 0}}, "HISS against HSE06": {"on_each_member's_sign": {"agree": 2, "disagree": 0}, "on_each_pair's_order": {"agree": 1, "disagree": 0}, "mean_difference": -0.025, "mean_absolute_difference_as_percent_of_the_mean_size": 13.5, "mean_absolute_difference_in_changes_between_members_as_percent_of_their_mean_size": 13.5}, "r²SCAN against HSE06": {"on_each_member's_sign": {"agree": 2, "disagree": 0}, "on_each_pair's_order": {"agree": 1, "disagree": 0}, "mean_difference": 0.0, "mean_absolute_difference_as_percent_of_the_mean_size": 3.1, "mean_absolute_difference_in_changes_between_members_as_percent_of_their_mean_size": 3.1}}}]}